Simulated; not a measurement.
{"formula": "Ti6Mn5Ga", "space_group": "Immm", "property": "electric field gradients and quadrupole couplings", "method": {"name": "r²SCAN", "program": "dft", "known_error": "In our tests on 74 crystals, none a known magnet or with a U, 83 quadrupole couplings lay typically 10% from the measured ones, but small ones can be far off, and in four salts with nearly degenerate d orbitals Fe's Mössbauer splittings were mostly 1.6 to 3 times too large."}, "notes": ["The gradients are for atoms at rest. Vzz is the tensor's principal value of largest size. A coupling is the size of eQVzz/h, for the isotope's tabulated quadrupole moment Q (Stone, IAEA, INDC(NDS)-0833, 2021). A site's number counts its element's sites in the structure's order.", "The gradients are those of the magnetic state, whose order, uneven filling of the orbitals or slight distortion can give a site a gradient or an asymmetry that the structure's symmetry forbids. Where it makes a site's atoms differ, the largest is given. An NQR line leaves out the hyperfine field of that order, which would split it.", "The remaining notes are on the crystal's structure and ground state.", "r²SCAN can give a metal moments that are too large, or that the real one lacks, and can choose the wrong order."], "caution": "Some of these results are doubtful; see the notes after them.", "structure": {"cell": {"a": 4.374, "b": 6.143, "c": 13.014}, "sites": [["Ti", "4g", 0, 0.2406, 0], ["Ti", "8l", 0, 0.2553, 0.3293], ["Mn", "2b", 0, 0.5, 0.5], ["Mn", "4i", 0, 0, 0.166], ["Mn", "4j", 0.5, 0, 0.3324], ["Ga", "2c", 0.5, 0.5, 0]], "relaxed_in": "r²SCAN", "starting_structure": "a calculated one from the Alexandria database"}, "values": {"sites": {"Ti1": {"Vzz_1e21_V_per_m2": 1.21, "asymmetry": 0.65, "isotope": "49Ti", "quadrupole_coupling_size_MHz": 7.23, "highest_NQR_line_MHz": 1.48}, "Ti2": {"Vzz_1e21_V_per_m2": 1.19, "asymmetry": 0.16, "isotope": "49Ti", "quadrupole_coupling_size_MHz": 7.12, "highest_NQR_line_MHz": 1.52}, "Mn1": {"Vzz_1e21_V_per_m2": 2.03, "asymmetry": 0.29, "isotope": "55Mn", "quadrupole_coupling_size_MHz": 16.2, "highest_NQR_line_MHz": 4.79}, "Mn2": {"Vzz_1e21_V_per_m2": -0.23, "asymmetry": 0.94, "isotope": "55Mn", "quadrupole_coupling_size_MHz": 1.86, "highest_NQR_line_MHz": 0.496}, "Mn3": {"Vzz_1e21_V_per_m2": -0.74, "asymmetry": 0.99, "isotope": "55Mn", "quadrupole_coupling_size_MHz": 5.87, "highest_NQR_line_MHz": 1.56}, "Ga": {"Vzz_1e21_V_per_m2": 0.45, "asymmetry": 0.54, "Vzz_axis": "along c", "isotope": "69Ga", "quadrupole_coupling_size_MHz": 1.87, "highest_NQR_line_MHz": 0.978}}}, "ground_state": {"method": "r²SCAN", "program": "dft", "energy_above_hull_meV_per_atom": 26, "magnetic_order": "ferrimagnetic"}, "notes_on_the_results": {"notes": ["At Ga, a coarser mesh of k-points changes the gradient by 14%.", "By Löwdin's projections, Ga's p orbital along the axis of Vzz holds 1.01 electrons, and the two across it 1.01 each on average. These counts move charge from anions to cations, so they compare only between sites with like neighbours, and to about 0.03 electron. In our tests an imbalance of under 0.2 electron followed the gradient poorly.", "At Ti1, Ti2, Mn1, Mn2 and Mn3, a coarser mesh of k-points may change the gradient by up to a quarter, or by 0.04 × 10²¹ V/m² where it is small.", "Where the asymmetry is near 1, Vzz's sign and axis say little."]}, "run_times": {"this_property": ["r²SCAN single point with electric field gradients, 2 runs (12 atoms, spin-polarised): 51 s (480 k-points) and 89 s (1,125 k-points) on 16 vCPUs (AMD EPYC).", "r²SCAN single point (12 atoms, 480 k-points, spin-polarised): 54 s on 16 vCPUs (AMD EPYC).", "Together these used 52 vCPU-minutes."]}}